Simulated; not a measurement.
{"formula": "Nb2Au", "space_group": "Fmmm", "property": "Mössbauer parameters", "of": {"nucleus": "197Au"}, "method": {"name": "r²SCAN", "program": "dft", "known_error": "Those of linear gold(I) were 11 to 38% too small, and those of square-planar gold(III) up to 1.9 mm/s off, most of all where the measured one is near zero."}, "notes": ["Spin–orbit coupling is left out, which can move the gradients at and beside Au. In our tests it moved some heavy elements' by next to nothing, and Bi's in Bi₂Se₃ by over half.", "The line was fitted to shifts from −1.47 to +2.45 mm/s, so one outside that range may be further off."], "structure": {"cell": {"a": 3.607, "b": 4.295, "c": 13.634}, "sites": [["Nb", "8i", 0, 0, 0.3335], ["Au", "4a", 0, 0, 0]], "relaxed_in": "r²SCAN", "starting_structure": "a calculated one from the Alexandria database"}, "values": {"sites": {"Au": {"isomer_shift_mm_per_s": null, "quadrupole_splitting_mm_per_s": -2.12, "Vzz_1e21_V_per_m2": -18.7, "asymmetry": 0.67, "Vzz_axis": "along c"}}}, "ground_state": {"method": "r²SCAN", "program": "dft", "energy_above_hull_meV_per_atom": 8, "magnetic_order": "none"}, "notes_on_the_results": {"notes": ["The parameters are for atoms at rest. Velocities are for the γ ray of 77.3 keV. The splitting has the sign of eQVzz, for the ground level's tabulated quadrupole moment Q of +547 mb (Stone, IAEA, INDC(NDS)-0833, 2021).", "At Au the isomer shift comes out as +3.13 mm/s.", "By Löwdin's projections in the DFT code, Au's d orbitals hold 9.57 electrons, and dxy + dx²−y² − (dxz + dyz)/2 − dz² is +0.04, with z along the axis of Vzz. These counts move charge from anions to cations, so they compare only between sites with like neighbours, and to about 0.03 electron. A positive imbalance makes Vzz more positive, but uneven p orbitals, which aren't counted, often outweigh it.", "The isomer shift is against a source in Pt, from the density at the nucleus by a straight line that is fitted to the measured shifts of 12 sites. It misses those by nearly a fifth of their range, so the shift isn't given as a value."]}, "run_times": {"this_property": ["r²SCAN single point with electric field gradients (3 atoms, 19,008 k-points): 78 s on 4 vCPUs (Intel Xeon).", "r²SCAN single point with electric field gradients on a coarser k-mesh as a check (3 atoms, 7,200 k-points): 66 s on 4 vCPUs (Intel Xeon).", "r²SCAN single point (3 atoms, 3,888 k-points): 14 s on 4 vCPUs (AMD EPYC).", "Together these used 11 vCPU-minutes."]}}